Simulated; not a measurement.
{"material": "amorphous Ti₀.₈La₀.₂O₁.₃₈N₀.₃₅ on 4H-SiC", "family": "amorphous insulators on GaN and silicon carbide", "design": {"channel": "4H-SiC", "host": "Ti", "guest": "La", "share": 0.2, "nitrogen": 0.2}, "what": "one cell of amorphous Ti₀.₈La₀.₂O₁.₃₈N₀.₃₅", "formula": "La8Ti32N14O55", "method": "Quenched from the melt with the learned potential PET-MAD, which also gave the vibrations, and relaxed with its cell in r²SCAN (our DFT code). The gap with vibrations is from one snapshot, so its difference from the gap at rest is noisy. A gap is at Γ. It passes over one filled level for every 20 anions, and up to as many empty ones that are spread over fewer than ten atoms. The optical permittivity is from r²SCAN in VASP.", "check_against_measurements": {"summary": "Barriers for holes were compared with 18 photoemission values from three groups, mostly of simple oxides on GaN. A change of insulator within one group's values was 0.63 eV off, against 1.03 eV for predicting no change, but among the metal oxides alone it was hardly better than predicting no change. Barriers for electrons failed the same check (1.6 eV off, no better than no change), and oxynitrides, the interface's own dipole and the other properties are unchecked.", "properties": {"barrier for holes": {"bar": "missed, with an error in a change of 0.63 eV, where 0.5 was allowed and predicting no change gives 1.03", "least_change_taken_as_resolved": "0.65 eV"}}, "failed": {"barrier for electrons": "an error in a change of 1.63 eV, against a bar of 0.50 and 1.60 for predicting no change"}}, "known_limit": "Against 12 measured cases on GaN and SiC, ten of this method's conduction edges were within about 0.8 eV, as often high as low. MgO's was about 3 eV too low, and that of an oxide of Al and Ti 1.5 eV too high. So a change in the barrier for electrons between insulators was no better than predicting none.", "caveats": ["By our own rule, a cell is partly crystallised if its cations' strongest Bragg peak is over half a perfect crystal's. Glassy ones have 0.15 to 0.4 of it, and some lie between.", "The hybrid's gaps of these glasses can miss those of real films by about 2 eV either way. Silica's is 9.9 eV against a measured 8.9 (Afanas'ev and Stesmans, 2000), and MgO's barriers on GaN are 2.3 eV for holes and 0.1 for electrons, against a measured 1.2 and 2.8 (Supardan and colleagues, 2019)."], "quench_ps": 13.8, "partly_crystallised": false, "gap_ev": {"r2scan": 2.535, "hse06": 3.503, "dielectric_dependent_pbe0": 3.655, "dielectric_dependent_pbe0_with_vibrations": 3.397}, "cations": {"La": {"anions_around": 7.875, "median_bond_angstrom": 2.582}, "Ti": {"anions_around": 5.281, "median_bond_angstrom": 1.951}}, "largest_force_left_ev_angstrom": 0.06, "structure_from_learned_potential": {"lattice_angstrom": [[11.319, 0.0, 0.0], [0.0, 11.319, 0.0], [0.0, 0.0, 11.319]], "sites_fractional": [["La", 0.2663, 0.6175, 0.3357], ["O", 0.6625, 0.8172, 0.4535], ["Ti", 0.4408, 0.3843, 0.2493], ["O", 0.6128, 0.4583, 0.1618], ["O", 0.9726, 0.6906, 0.0782], ["O", 0.438, 0.4528, 0.4056], ["O", 0.1354, 0.5083, 0.1604], ["O", 0.9314, 0.3465, 0.9636], ["O", 0.7196, 0.9229, 0.03], ["La", 0.0967, 0.7439, 0.8941], ["O", 0.5994, 0.3863, 0.6629], ["O", 0.4607, 0.5694, 0.7011], ["O", 0.149, 0.2947, 0.511], ["O", 0.7687, 0.2214, 0.6912], ["Ti", 0.6908, 0.1147, 0.7761], ["Ti", 0.3684, 0.0019, 0.1456], ["O", 0.2521, 0.6735, 0.0117], ["O", 0.7384, 0.2779, 0.1101], ["Ti", 0.3497, 0.0031, 0.8454], ["Ti", 0.864, 0.5607, 0.4557], ["Ti", 0.5093, 0.2535, 0.6191], ["O", 0.8268, 0.0753, 0.8731], ["O", 0.9525, 0.7875, 0.7229], ["O", 0.2548, 0.6872, 0.7062], ["O", 0.4124, 0.2069, 0.4864], ["O", 0.3482, 0.9494, 0.6832], ["O", 0.8688, 0.6729, 0.3358], ["Ti", 0.3149, 0.2218, 0.9935], ["O", 0.6833, 0.0432, 0.3309], ["Ti", 0.093, 0.1326, 0.4922], ["O", 0.4962, 0.0036, 0.4941], ["O", 0.8779, 0.4443, 0.2029], ["N", 0.1362, 0.4232, 0.7186], ["O", 0.2203, 0.351, 0.0103], ["Ti", 0.8888, 0.6442, 0.7157], ["Ti", 0.9911, 0.391, 0.816], ["Ti", 0.6988, 0.3672, 0.7866], ["O", 0.4112, 0.068, 0.9942], ["O", 0.9986, 0.5884, 0.5877], ["O", 0.4439, 0.8524, 0.113], ["O", 0.0298, 0.9844, 0.415], ["Ti", 0.3479, 0.7778, 0.6143], ["O", 0.9197, 0.1453, 0.5274], ["Ti", 0.8375, 0.2101, 0.9928], ["Ti", 0.4854, 0.5403, 0.8551], ["N", 0.7261, 0.4826, 0.4018], ["N", 0.268, 0.8771, 0.4853], ["O", 0.2418, 0.9256, 0.2128], ["N", 0.353, 0.3443, 0.6512], ["Ti", 0.2635, 0.5077, 0.0491], ["La", 0.6646, 0.8475, 0.2358], ["N", 0.4927, 0.6669, 0.959], ["Ti", 0.0299, 0.4179, 0.2439], ["Ti", 0.6052, 0.3273, 0.0243], ["La", 0.9669, 0.0098, 0.739], ["N", 0.2254, 0.0912, 0.3912], ["O", 0.6888, 0.6838, 0.089], ["Ti", 0.1929, 0.2415, 0.7156], ["Ti", 0.0759, 0.4525, 0.5561], ["O", 0.0523, 0.253, 0.2726], ["Ti", 0.8117, 0.2629, 0.5225], ["N", 0.6233, 0.4544, 0.9133], ["O", 0.9114, 0.3892, 0.5359], ["Ti", 0.6051, 0.905, 0.5677], ["Ti", 0.2058, 0.1968, 0.2646], ["N", 0.6715, 0.2354, 0.8987], ["N", 0.2931, 0.3279, 0.2972], ["O", 0.993, 0.5651, 0.8498], ["Ti", 0.3234, 0.0235, 0.5325], ["Ti", 0.9647, 0.7503, 0.2288], ["O", 0.9882, 0.9151, 0.9217], ["O", 0.8055, 0.2619, 0.3576], ["La", 0.8357, 0.552, 0.0106], ["O", 0.2372, 0.5037, 0.5228], ["O", 0.8448, 0.4327, 0.7576], ["O", 0.043, 0.4959, 0.3817], ["Ti", 0.5482, 0.6089, 0.1319], ["La", 0.8885, 0.0841, 0.2947], ["Ti", 0.1691, 0.9153, 0.3581], ["La", 0.6536, 0.8105, 0.877], ["Ti", 0.2923, 0.4978, 0.6984], ["Ti", 0.5615, 0.1329, 0.3758], ["O", 0.247, 0.1352, 0.1199], ["O", 0.4515, 0.2969, 0.0673], ["N", 0.3826, 0.5214, 0.1601], ["O", 0.5719, 0.2807, 0.2926], ["Ti", 0.3798, 0.7874, 0.9811], ["O", 0.7821, 0.6295, 0.5821], ["N", 0.913, 0.1081, 0.0888], ["Ti", 0.7271, 0.382, 0.2777], ["N", 0.8861, 0.8895, 0.1995], ["N", 0.2784, 0.1682, 0.8373], ["O", 0.0317, 0.2312, 0.7745], ["O", 0.6376, 0.2106, 0.5105], ["La", 0.5766, 0.609, 0.5055], ["O", 0.252, 0.8956, 0.9144], ["O", 0.7052, 0.9626, 0.6956], ["O", 0.3847, 0.685, 0.4879], ["O", 0.3322, 0.491, 0.8729], ["Ti", 0.8795, 0.9556, 0.0388], ["O", 0.1098, 0.7599, 0.3103], ["O", 0.5273, 0.139, 0.7277], ["Ti", 0.3164, 0.3504, 0.4764], ["O", 0.4572, 0.0639, 0.2571], ["O", 0.5232, 0.7916, 0.6434], ["O", 0.467, 0.8854, 0.872], ["O", 0.7739, 0.6563, 0.8315], ["O", 0.5373, 0.6773, 0.2722], ["N", 0.1657, 0.0895, 0.6269]]}, "structure_after_r2scan": {"lattice_angstrom": [[11.466, -0.264, 0.129], [-0.264, 11.323, 0.4], [0.129, 0.4, 10.945]], "sites_fractional": [["La", 0.2911, 0.6748, 0.3123], ["O", 0.6556, 0.8073, 0.4501], ["Ti", 0.4462, 0.3816, 0.2482], ["O", 0.6131, 0.4651, 0.169], ["O", 0.9667, 0.6948, 0.0816], ["O", 0.4527, 0.4459, 0.4034], ["O", 0.1071, 0.4879, 0.1155], ["O", 0.9445, 0.3525, 0.9627], ["O", 0.7103, 0.9316, 0.0147], ["La", 0.0934, 0.7552, 0.9032], ["O", 0.5867, 0.3817, 0.6655], ["O", 0.4646, 0.5677, 0.7037], ["O", 0.1518, 0.3098, 0.5135], ["O", 0.7599, 0.2322, 0.6802], ["Ti", 0.693, 0.1149, 0.7788], ["Ti", 0.3751, 0.9813, 0.1541], ["O", 0.2505, 0.6632, 0.0085], ["O", 0.7532, 0.308, 0.1022], ["Ti", 0.3644, 0.0103, 0.8437], ["Ti", 0.8544, 0.5523, 0.4714], ["Ti", 0.4991, 0.2447, 0.6266], ["O", 0.8319, 0.0899, 0.8662], ["O", 0.9679, 0.795, 0.7122], ["O", 0.2683, 0.6849, 0.7143], ["O", 0.395, 0.1946, 0.5014], ["O", 0.3405, 0.9535, 0.6876], ["O", 0.8487, 0.6594, 0.3404], ["Ti", 0.3252, 0.2055, 0.9971], ["O", 0.6805, 0.0301, 0.3771], ["Ti", 0.0896, 0.1506, 0.4771], ["O", 0.4808, 0.9945, 0.4956], ["O", 0.8789, 0.4542, 0.2245], ["N", 0.1392, 0.4353, 0.7137], ["O", 0.2268, 0.3108, 0.072], ["Ti", 0.9008, 0.6495, 0.7147], ["Ti", 0.9935, 0.3956, 0.8045], ["Ti", 0.6982, 0.371, 0.7774], ["O", 0.4227, 0.0689, 0.9962], ["O", 0.996, 0.5919, 0.5716], ["O", 0.4387, 0.8305, 0.1127], ["O", 0.0179, 0.9868, 0.448], ["Ti", 0.3525, 0.7901, 0.6159], ["O", 0.9217, 0.1638, 0.524], ["Ti", 0.8407, 0.2193, 0.9891], ["Ti", 0.4836, 0.5263, 0.8616], ["N", 0.728, 0.4389, 0.4326], ["N", 0.2429, 0.8774, 0.5059], ["O", 0.2728, 0.8859, 0.2536], ["N", 0.3498, 0.3451, 0.653], ["Ti", 0.2622, 0.4934, 0.0476], ["La", 0.6435, 0.8591, 0.2277], ["N", 0.493, 0.6591, 0.9493], ["Ti", 0.0315, 0.4228, 0.248], ["Ti", 0.6114, 0.3241, 0.0237], ["La", 0.9587, 0.0104, 0.7152], ["N", 0.212, 0.0886, 0.377], ["O", 0.686, 0.691, 0.0805], ["Ti", 0.1893, 0.2446, 0.7135], ["Ti", 0.0899, 0.4708, 0.5329], ["O", 0.0556, 0.2552, 0.2874], ["Ti", 0.8073, 0.2821, 0.5088], ["N", 0.6309, 0.4555, 0.9077], ["O", 0.9348, 0.3964, 0.5018], ["Ti", 0.6102, 0.9118, 0.5536], ["Ti", 0.2043, 0.2107, 0.2337], ["N", 0.6727, 0.234, 0.9008], ["N", 0.3088, 0.3075, 0.3065], ["O", 0.9947, 0.574, 0.8415], ["Ti", 0.3047, 0.0356, 0.5359], ["Ti", 0.9452, 0.7523, 0.2326], ["O", 0.9786, 0.9218, 0.9183], ["O", 0.7947, 0.2465, 0.3478], ["La", 0.8383, 0.546, 0.0138], ["O", 0.2577, 0.5159, 0.5185], ["O", 0.849, 0.4344, 0.7442], ["O", 0.1014, 0.5156, 0.357], ["Ti", 0.549, 0.6112, 0.1288], ["La", 0.8812, 0.0689, 0.3127], ["Ti", 0.1525, 0.917, 0.3781], ["La", 0.654, 0.8022, 0.8659], ["Ti", 0.2929, 0.5007, 0.6943], ["Ti", 0.557, 0.1222, 0.3844], ["O", 0.2553, 0.0976, 0.1278], ["O", 0.4543, 0.3017, 0.0588], ["N", 0.379, 0.5194, 0.1569], ["O", 0.5702, 0.2681, 0.2807], ["Ti", 0.3805, 0.7789, 0.9716], ["O", 0.7757, 0.6214, 0.5907], ["N", 0.8979, 0.1133, 0.0962], ["Ti", 0.7235, 0.3781, 0.2806], ["N", 0.8656, 0.8896, 0.1995], ["N", 0.2774, 0.1669, 0.8409], ["O", 0.0313, 0.2379, 0.7731], ["O", 0.6185, 0.2081, 0.5136], ["La", 0.5727, 0.6094, 0.5063], ["O", 0.2622, 0.8947, 0.9253], ["O", 0.7107, 0.972, 0.6866], ["O", 0.3946, 0.7099, 0.482], ["O", 0.3273, 0.4684, 0.8847], ["Ti", 0.8679, 0.9645, 0.0324], ["O", 0.082, 0.7774, 0.3121], ["O", 0.5216, 0.1267, 0.744], ["Ti", 0.3197, 0.3594, 0.4775], ["O", 0.4886, 0.0315, 0.2464], ["O", 0.5265, 0.803, 0.6519], ["O", 0.4738, 0.89, 0.8707], ["O", 0.788, 0.6633, 0.834], ["O", 0.5308, 0.6745, 0.275], ["N", 0.1631, 0.1015, 0.6217]]}, "run_times": ["r²SCAN and HSE06 on the channel's crystal in our DFT code (8 atoms): 8 s on 16 vCPUs (Intel Xeon).", "melt, quench and vibrations of the glass with PET-MAD, 6 runs (109 atoms): 1,960 to 2,066 s each on 4 vCPUs (AMD EPYC).", "r²SCAN relaxation of the glass in our DFT code, 6 runs (109 atoms): 260 to 819 s each on 16 vCPUs (AMD EPYC, Intel Xeon).", "levels of the glass in our DFT code, once with HSE06 and twice with dielectric-dependent PBE0, 6 runs (109 atoms): 395 to 1,138 s each on 16 vCPUs (AMD EPYC, Intel Xeon).", "melt and quench of the insulator on the channel with PET-MAD, 10 runs (277 atoms): 1,145 to 2,406 s each on 16 vCPUs (AMD EPYC).", "r²SCAN relaxation of the stack in our DFT code, 10 runs (373 atoms): 278 to 535 s each on 16 vCPUs (AMD EPYC, Intel Xeon)."]}